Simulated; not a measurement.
{"formula": "Zr2PtAu3", "space_group": "P4mm", "property": "relaxed structure and formation energy", "method": {"name": "r²SCAN", "program": "our DFT code", "known_error": "On alloys and other crystals with few anions or none in our tests, it missed measured formation enthalpies by 0.05 eV per atom and volumes by 1.5% on average. Its competing phases and elements may have used any of our builds. Put on one zero, their energies agreed within 0.13 meV per atom in nine of ten, but about one magnetic run in fifty ended in another state."}, "notes": ["A learned potential took the relaxation's first steps, and DFT finished it. No distortion of lower symmetry was looked for, except any that an order of spins or orbitals brings, so the crystal may be unstable against one.", "The values with spin–orbit coupling rest on a further run, with no atom moved. All the others leave it out. In our tests on six compounds, our DFT code and VASP differed by 0.01 eV per atom on average in the coupling's effect on the formation energy.", "The hull is built from a list of measured and predicted phases of these elements, in the same method. Most of those were relaxed by a learned potential and then loosely by DFT, which in a few left the potential's cell as it was.", "In our tests the cohesive energies of 22 transition metals missed by 0.4 eV per atom on average, and a compound carries its elements' errors in proportion.", "The states at the Fermi level are averaged over about 0.1 eV.", "A label such as Zr1 counts that element's sites, in the structure's order.", "The formation energy is relative to ω-Zr (lower in r²SCAN than its usual form), fcc Pt and fcc Au.", "Our list of phases has no other structure of this formula, so none was compared."], "structure": {"cell": {"a": 3.557, "c": 8.715}, "sites": [["Zr", "1a", 0, 0, 0], ["Zr", "1b", 0.5, 0.5, 0.4867], ["Pt", "1a", 0, 0, 0.3339], ["Au", "1a", 0, 0, 0.663], ["Au", "1b", 0.5, 0.5, 0.1621], ["Au", "1b", 0.5, 0.5, 0.8288]], "relaxed_in": "r²SCAN", "before_relaxation": {"source": "a calculated one from the Open Quantum Materials Database", "space_group": "P4mm", "cell": {"a": 3.558, "c": 8.783}, "sites": [["Zr", "1a", 0, 0, 0], ["Zr", "1b", 0.5, 0.5, 0.4861], ["Pt", "1a", 0, 0, 0.3338], ["Au", "1a", 0, 0, 0.6619], ["Au", "1b", 0.5, 0.5, 0.1619], ["Au", "1b", 0.5, 0.5, 0.8297]]}}, "values": {"formation_energy_eV_per_atom": -0.812, "energy_above_hull_meV_per_atom": 0, "cohesive_energy_eV_per_atom": 5.37, "band_gap_eV": 0.0, "states_at_fermi_level_per_eV_per_atom": 0.33, "unenhanced_sommerfeld_coefficient_mJ_per_K2_per_mol_of_atoms": 0.79, "density_g_per_cm3": 14.58, "volume_Å3_per_atom": 18.38, "magnetic_order": "none", "formation_energy_with_spin_orbit_eV_per_atom": -0.827, "band_gap_with_spin_orbit_eV": 0.0, "states_at_fermi_level_with_spin_orbit_per_eV_per_atom": 0.31, "dimensions_of_bonding": 3, "is_polar": true, "nearest_neighbours_Å": {"Zr–Au": 2.83, "Zr–Pt": 2.85, "Pt–Au": 2.87, "Au–Au": 2.9}, "neighbours": {"Zr1": "9 Au (4 at 2.88, 4 at 2.92 and 1 at 2.94 Å), 1 Pt at 2.91 Å and 4 Zr at 3.56 Å", "Zr2": "6 Au (1 at 2.83, 4 at 2.95 and 1 at 2.98 Å), 4 Pt at 2.85 Å and 4 Zr at 3.56 Å", "Pt": "5 Zr (4 at 2.85 and 1 at 2.91 Å) and 5 Au (1 at 2.87 and 4 at 2.93 Å)", "Au1": "1 Pt at 2.87 Å, 4 Au at 2.90 Å and 5 Zr (1 at 2.94 and 4 at 2.95 Å)", "Au2": "5 Zr (1 at 2.83 and 4 at 2.88 Å), 1 Au at 2.90 Å and 4 Pt at 2.93 Å", "Au3": "5 Au at 2.90 Å and 5 Zr (4 at 2.92 and 1 at 2.98 Å)"}, "shortest_distances_of_other_pairs_Å": {"Pt–Pt": 3.56}, "lowest_mixture_of_other_formulas": [{"formula": "ZrAu2", "space_group": "I4/mmm", "share_of_atoms": 0.5, "formation_energy_eV_per_atom": -0.637, "structure_is_from": "the Materials Project"}, {"formula": "ZrPtAu", "space_group": "Cmcm", "share_of_atoms": 0.5, "formation_energy_eV_per_atom": -0.975, "structure_is_from": "Alexandria"}], "energy_above_that_mixture_meV_per_atom": -5}, "notes_on_the_results": {"notes": ["The relaxed crystal is itself among the listed phases, one from OQMD.", "No lower state came from starting with parallel or opposed spins."]}, "run_times": {"relaxation_and_ground_state": ["The learned potential PET-MAD, first guess at the structure, which DFT may not use (6 atoms): 11 s on 4 vCPUs (Intel Xeon).", "Our DFT code, r²SCAN single point, 12 runs: from 8 s (6 atoms, 294 k-points, light settings) to 53 s (12 atoms, 144 k-points, spin-polarised, light settings) on 4 vCPUs (AMD EPYC), summing to 4.8 min.", "Our DFT code, r²SCAN relaxation (6 atoms, 384 k-points, 5 steps): 19 s on 4 vCPUs (AMD EPYC).", "Our DFT code, r²SCAN single point with band energies (6 atoms, 384 k-points, bands at 205 k-points): 25 s on 4 vCPUs (AMD EPYC).", "Our DFT code, r²SCAN single point with density of states (6 atoms, 216 k-points, 1,728-point k-mesh for the density of states): 20 s on 4 vCPUs (AMD EPYC).", "Our DFT code, r²SCAN+SOC single point with density of states (6 atoms, 216 k-points, 1,728-point k-mesh for the density of states): 19 s on 16 vCPUs (AMD EPYC).", "Together these used 29 vCPU-minutes."]}}